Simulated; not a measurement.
{"formula": "Mg14NiCrO16", "space_group": "Pmmm", "property": "orbital make-up of the electronic states", "method": {"name": "r²SCAN+U (U = 2.4 eV on Ni and 1 eV on Cr), with Löwdin's projections of the states", "program": "our DFT code", "known_error": "In our tests on eleven compounds of Cr to Ni, VASP's U, which acts on other orbitals than our DFT code's, gave the d states 1 to 9 points more of the valence edge, in one made the lowest empty state another band's, and moved the d states' centre up by up to 0.4 eV and the anion's p down by up to 0.6 in the five where those were compared, while another choice of orbitals often changes a share by 10 to 60% of itself."}, "notes": ["Our DFT code projects the states on free atoms' orbitals, made orthogonal by Löwdin's method, and our own script averages over energy, so counts and shares are approximate.", "A shell's centre is the mean energy of the middle 80% of its filled states, over all its element's atoms, and its marks are the means around their 10% and 90% points. Its count includes its share of the bonds, so a formally empty shell has one too.", "What a shell has below the lowest energy that is counted, as in the 2s bands of N, O and F, is left out, so its count can be short.", "Energies are from the valence-band top, and states are counted down to −12 eV. A shell may have gaps between its marks, so its centre is a mean and needn't be a level. Weight in a distant band can pull a mark far out, and the centre too.", "The U lowers the filled states of the shell that it acts on and raises the empty ones, so these figures depend on its size.", "The shares of the highest filled and the lowest empty state are means over any states that are degenerate with them. Those within 0.3 eV can differ, since a flatter band nearby can outweigh that state.", "The rest of the states lies in shells that aren't named, such as most elements' outer s, or in no orbital, as between the atoms. Most metals' empty p shells aren't projected on, so their neighbours' counts and shares take in part of that weight.", "The remaining notes are on the crystal's structure and ground state.", "In our tests on oxides, the gap in r²SCAN with a U missed measured ones by 0.5 eV on average, and was about as often too wide as too narrow.", "r²SCAN+U can choose the wrong magnetic order, or give one to a crystal that really has none."], "caution": "The crystal's structure or ground state is in some doubt; see the notes after the results.", "values": {"filled_shells": {"Ni 3d": {"electrons_per_atom": 8.3, "centre_eV": -5.05, "lower_mark_eV": -7.8, "upper_mark_eV": -3.5}, "Cr 3d": {"electrons_per_atom": 4.5, "centre_eV": -3.07, "lower_mark_eV": -7.1, "upper_mark_eV": -0.6}, "O 2p": {"electrons_per_atom": 5.5, "centre_eV": -5.83, "lower_mark_eV": -7.8, "upper_mark_eV": -4.4}}, "shares_within_0.3_eV_of_the_valence_band_top_percent": {"Cr 3d": 69, "O 2p": 19, "Ni 3d": 5, "the rest": 7}, "shares_within_0.3_eV_of_the_conduction_band_bottom_percent": {"Ni 3d": 47, "Cr 3d": 33, "O 2p": 13, "the rest": 7}, "shares_of_the_highest_filled_state_percent": {"Cr 3d": 71, "O 2p": 23, "the rest": 6}, "shares_of_the_lowest_empty_state_percent": {"Cr 3d": 67, "Ni 3d": 13, "O 2p": 10, "the rest": 10}}, "structure": {"cell": {"a": 4.198, "b": 8.378, "c": 8.522}, "sites": [["Mg", "1a", 0, 0, 0], ["Mg", "1c", 0, 0, 0.5], ["Mg", "2o", 0.5, 0.2513, 0], ["Mg", "2p", 0.5, 0.2497, 0.5], ["Mg", "2s", 0.5, 0, 0.2494], ["Mg", "2t", 0.5, 0.5, 0.2446], ["Mg", "4u", 0, 0.2517, 0.2466], ["Ni", "1e", 0, 0.5, 0], ["Cr", "1g", 0, 0.5, 0.5], ["O", "1b", 0.5, 0, 0], ["O", "1d", 0.5, 0, 0.5], ["O", "1f", 0.5, 0.5, 0], ["O", "1h", 0.5, 0.5, 0.5], ["O", "2m", 0, 0.2454, 0], ["O", "2n", 0, 0.2519, 0.5], ["O", "2q", 0, 0, 0.2516], ["O", "2r", 0, 0.5, 0.2402], ["O", "4v", 0.5, 0.2505, 0.2505]], "relaxed_in": "r²SCAN+U (U = 2.4 eV on Ni and 1 eV on Cr)", "starting_structure": "a calculated one from the Materials Project"}, "ground_state": {"method": "r²SCAN+U", "program": "our DFT code", "energy_above_hull_meV_per_atom": 56, "magnetic_order": "antiferromagnetic"}, "notes_on_the_results": {"notes": ["The remaining notes are on the crystal's structure and ground state.", "The lowest calculated mixture of competing phases rests on the fitted energy of Ni, with which that metal's compounds are usually off by 0.1 eV for each of its atoms, and seldom by over 0.3. Alloys and other metal-rich compounds of Ni are left out in r²SCAN+U, and one of them might lower the mixture.", "The electrons with a U may settle in several states, and this is the lowest that a search found in this cell."]}, "run_times": {"this_property": ["Our DFT code, r²SCAN+U single point with density of states (64 atoms, 3×3×3 k-mesh, 7×7×7 k-mesh for the density of states, spin-polarised): 6.7 min on 16 vCPUs (AMD EPYC)."]}}